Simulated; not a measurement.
{"formula": "Mg3PdZn", "space_group": "C2/m", "property": "electric field gradients and quadrupole couplings", "method": {"name": "r²SCAN", "program": "our DFT code", "known_error": "In our tests on 74 crystals, 83 quadrupole couplings of various elements lay typically 10% from the measured ones, and within 25% four times in five, though small ones can be far off."}, "notes": ["The gradients are for atoms at rest. Vzz is the tensor's principal value of largest size. A coupling is the size of eQVzz/h, for the isotope's tabulated quadrupole moment Q (Stone, IAEA, INDC(NDS)-0833, 2021). A site's number counts its element's sites in the structure's order.", "The gradient at Pd is what is left of large parts that cancel. In our repeats of gradients over 0.3 × 10²¹ V/m² that passed our other checks, our DFT code's and VASP's sizes differed by over a quarter at 3 of 36 sites of Pd and 12 of 55 of Pt."], "caution": "Some of these results are doubtful; see the notes after them.", "values": {"sites": {"Mg1": {"Vzz_1e21_V_per_m2": -0.58, "asymmetry": 0.17, "isotope": "25Mg", "quadrupole_coupling_size_MHz": 2.81, "highest_NQR_line_MHz": 0.838}, "Mg2": {"Vzz_1e21_V_per_m2": 0.77, "asymmetry": 0.65, "isotope": "25Mg", "quadrupole_coupling_size_MHz": 3.69, "highest_NQR_line_MHz": 1.03}, "Mg3": {"Vzz_1e21_V_per_m2": 0.55, "asymmetry": 0.97, "isotope": "25Mg", "quadrupole_coupling_size_MHz": 2.64, "highest_NQR_line_MHz": 0.701}, "Pd": {"Vzz_1e21_V_per_m2": -1.13, "asymmetry": 0.58, "isotope": "105Pd", "quadrupole_coupling_size_MHz": 18.0, "highest_NQR_line_MHz": 5.11}, "Zn": {"Vzz_1e21_V_per_m2": 1.25, "asymmetry": 0.78, "Vzz_axis": "towards a neighbouring Mg", "isotope": "67Zn", "quadrupole_coupling_size_MHz": 3.69, "highest_NQR_line_MHz": 1.01}}}, "structure": {"cell": {"a": 13.497, "b": 4.591, "c": 5.696, "beta": 97.9}, "sites": [["Mg", "4i", 0.0117, 0, 0.2531], ["Mg", "4i", 0.2078, 0, 0.651], ["Mg", "4i", 0.3836, 0, 0.0319], ["Pd", "4i", 0.1975, 0, 0.1484], ["Zn", "4i", 0.4054, 0, 0.5289]], "relaxed_in": "r²SCAN", "starting_structure": "a calculated one from the Alexandria database"}, "ground_state": {"method": "r²SCAN", "program": "our DFT code", "energy_above_hull_meV_per_atom": 58, "magnetic_order": "none"}, "notes_on_the_results": {"notes": ["At Mg1, Mg2, Mg3 and Pd, a coarser mesh of k-points may change the gradient by up to a quarter, or by 0.04 × 10²¹ V/m² where it is small.", "Where the asymmetry is near 1, Vzz's sign and axis say little."]}, "run_times": {"this_property": ["Our DFT code, r²SCAN single point with electric field gradients, 2 runs (10 atoms): 20 s (1,200 k-points) and 37 s (2,376 k-points) on 16 vCPUs (AMD EPYC)."]}}